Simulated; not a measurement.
{"film": "amorphous In–Ga–Zn oxide (In:Ga:Zn = 5:1:6)", "defect": "one added H", "series": "Added H atoms in amorphous In–Ga–Zn oxide (In:Ga:Zn = 5:1:6), from site to site", "method": "Plane-wave PAW DFT in our DFT code, at the one k-point (¼, ¼, ¼) and at the film's own fixed lattice. r²SCAN found the structures, with the middle of a smooth cutoff at 330 eV in the searches and then at 540 eV. HSE06, DD-PBE0 and HISS are single points at those structures, at 510 eV. DD-PBE0 has 1/ε∞ = 0.256 of exact exchange, by the film's calculated ε∞, and HISS is a double range-separated hybrid. An even number of electrons was relaxed without spin, and then tested for a lower magnetic state in r²SCAN, but in the hybrids only at saddles with a narrow gap. \"HSE06, relaxed\" is no single point, but has each structure converged again in HSE06. At each charge DFT relaxed starting structures about the site, and for a full shell that stayed there a learned potential proposed more. The lowest form at the site was taken, which needn't be the lowest in the cell. Where hops were searched, it then settled, step by step, into any lower minimum that it reaches with its electrons kept, either over less than 0.2 eV or, if that minimum is no hop away, by a way no higher than its lowest hop. Values are for the settled form unless they say otherwise. H was searched throughout one sphere, of radius 3.5 Å about an O, so its forms lie at different places. At +1 it's a hydroxyl. At −1 it was searched as H⁻ on metal, and separately as a hydroxyl beside two electrons that metals trap within 4.2 Å of the H, and a level takes the lower of those in each method unless it says otherwise. That second search mostly began by drawing two metals together as the O between them made way. It had no learned potential, hops or settling, so how fast its form arises is unknown, and charge 0 wasn't started from it. A formation energy has the Fermi level at the conduction edge, counts O from ½O₂ and H from ½H₂ at rest, and has Kumagai and Oba's correction for a charge's images. A level (q/q′) is the Fermi level at which those charges tie. Levels are counted from the same method's conduction edge in the perfect cell, with its atoms at rest, so a negative one is in the gap and a positive one in the band. That edge is at Γ, from a 2×2×2 mesh. Electrons that spread over more than a quarter of the atoms are the band's, and give no value. Atoms' shares and charges, lengths and harmonic wavenumbers are r²SCAN's. A free energy adds the ideal gas and three modes for each atom that comes or goes, and no other change in the film's vibrations or edges. To see whether the glass itself had relaxed, each full shell's form was undone, with any missing O put back in the best of up to 25 holes. A form one hop away wasn't, and may include such a gain. It's the end of one of the lowest few hops, and others may end lower. In, Ga and Zn count as bonded to O within 2.65, 2.35 and 2.5 Å, and to H within 2.45, 2.2 and 2.25. A bond to O is broken or made if it passes that by 0.15 Å on both sides. Coordinates are in Å from the O, the vacant site, the H or the middle of two H.", "film's_making": "The film is modelled by 7 cubic, periodic and stoichiometric cells of 162 atoms, with no surface and no hydrogen of their own. A learned potential cooled each from a melt, at 10 K/ps from 1,900 to 700 K, at no pressure. 1 more of this film's cells was dropped for beginning to crystallise. r²SCAN relaxed the cells to zero pressure, though a cube keeps a shear stress of about 1 GPa, and aged them: it put a vacancy (neutral, and +2) or a proton at each O, or a hydride beside each metal atom, relaxed, undid that and relaxed again, and kept any form that was over 0.04 eV lower with no O–O or metal–metal bond. A wider search can still find lower ones. A sputtered or ALD film isn't made so, and its structure may differ.", "known_errors": "At 34 sites r²SCAN's search was repeated with twice the effort and another seed. Of their 60 forms, 49 kept their energy within 0.05 eV. Seven came out lower, by up to 0.4 eV (about 30% of r²SCAN's gap), and four higher, by up to 0.75. Forms in five compositions were relaxed again in cells eight times as large, in r²SCAN at the lower cutoff and with no new search. Some bare vacancies then gave their electrons to the band, and fell by 0.4 to 1.5 eV (30% of r²SCAN's gap or more), so the small cell can hold forms that a film wouldn't. They were all three neutral ones whose filled level lay within 0.3 eV of the conduction edge, three of 13 from there to 0.7, and seven of nine at +1 within 0.6, but none of 13 deeper forms. With electrons kept at the defect, 39 levels moved by 0.05 eV (root mean square; 4% of that gap), and 81 formation energies by 0.06, but 20 others, in which more than five atoms move over 0.5 Å, by 0.18 (15%). At the same structures, 16 r²SCAN levels differed in VASP by 0.04 eV, and 40 formation energies by 0.07 (root mean squares; 3 and 5% of the gap). From each method's conduction edge, 29 levels lay on average 0.57 eV higher in r²SCAN than in the RPA with G₀W₀'s edge, and 0.40 higher in HSE06 (19 and 14% of G₀W₀'s gap). DD-PBE0's and HISS's differed from the RPA's by 2 and 5% of it (root mean squares), though their gaps are 17% wider. Those tests were made before the hydroxyl was searched at −1. With about twice the starts its energy stayed within 0.05 eV at 17 of 24 sites, fell at six, by up to 0.3 eV (about 25% of r²SCAN's gap), and rose at one, by 0.4. A site then also starts from the whole cell's other minima, which lowered about one in eight, by a median of 0.3 eV and up to 1.2. Others may be missed by as much. In cells eight times as large, 20 forms with two electrons trapped beside one H were relaxed again too. Five of the nine whose filled level lay over r²SCAN's conduction edge or within 0.3 eV of it gave them to the band, but none of 11 deeper ones. With their electrons kept, their levels moved by 0.05 eV (root mean square; 3% of r²SCAN's gap). With the hydroxyl, 13 r²SCAN levels differed in VASP by 0.02 eV (2% of the gap), and 11 lay on average 0.57 eV over the RPA's, HSE06's 0.36 over, DD-PBE0's 0.04 under and HISS's 0.06 over (19, 12, 1 and 2% of G₀W₀'s gap). The correction for images puts its whole charge at the H, which by a model of two point charges lowers its level by about 0.02 eV.", "lab_check": "We found no measured thermodynamic level or formation energy of this defect in an amorphous film, so those and their trends with composition are unchecked. r²SCAN and HSE06 make H a shallow donor in crystalline ZnO, In₂O₃ and β-Ga₂O₃, as H or muonium is observed to be, while DD-PBE0 and HISS put its (+1/−1) level 0.3 eV under β-Ga₂O₃'s conduction edge. In dense amorphous InGaZnO₄ each method makes the lowest H⁺ stabler than the lowest H⁻ up to the conduction edge, in all eight cells, and in HSE06 no neutral atom was stable at any of 58 sites, as measured carriers and muons imply. A hydroxyl beside two trapped electrons, which was searched after that check, is stabler than the cell's lowest H⁺ at the edge in one of them in DD-PBE0 and HISS, and in none in r²SCAN or HSE06. With no bar set, H⁻'s filled level there (at the 50 or so sites where it stood out from the valence band) was on average 27% shallower in HSE06 than a measured state that grows with H but may be OH's, and 3 to 6% deeper in HISS and DD-PBE0. Five of hydrogen's harmonic wavenumbers in crystalline ZnO and In₂O₃ were 5.3% from measured ones in r²SCAN (root mean square, with the stretches' anharmonicity taken out), which just misses our bar of 5%. HSE06's gap of amorphous InGaZnO₄ is 21% under measured ones, and DD-PBE0's and HISS's are 8 to 9% over.", "cell": {"atoms": "In30 Ga6 Zn36 O90", "side_Å": 12.66, "film's_density_g/cm³": 6.14}, "site": "cell 1, site 138, an O that was chosen at random, apart from its cell's others", "cell's_gap_eV": {"r²SCAN": 1.02, "HSE06": 2.11, "DD-PBE0": 2.85, "HISS": 3.02, "HSE06, relaxed": 2.17}, "calculated_static_permittivity_in_the_correction": 13.6, "charges": [{"charge": "+1", "starting_structures": "52, of which 11 went to another place or bonding", "hydrogen_is": "a hydroxyl", "hydrogen": [{"nearest_O_Å": 0.968, "next_O_Å": 2.79, "between_those_O_Å": 3.05, "nearest_O's_metals": "Zn at 2.09 Å (4 O), In at 2.32 Å (6 O), In at 2.39 Å (5 O)", "Bader_charge_e": 0.55}], "from_the_chosen_site_Å": 3.06, "film's_change": {"furthest_move": "Zn by 0.52 Å", "move_over_0.5_Å": "1 Zn", "bonds_broken": "1 In–O", "bonds_made": "2 Zn–O"}, "atoms_within_3.5_Å_xyz": "H 0.00 0.00 0.00; O 0.55 -0.70 0.38; Zn 0.91 -0.22 2.38; In 2.35 -0.86 -1.08; In -1.15 -2.20 1.14; O 1.98 1.10 -1.64; In 0.89 2.64 -0.72; O -0.44 2.72 0.87; Zn -2.10 1.78 0.89; O -1.88 -2.21 -0.78; O -0.82 2.12 -2.01; O -3.08 0.50 -0.18; O -0.75 -1.13 2.91; In -0.96 -1.73 -2.56; O 1.05 -1.94 -2.45; Zn -2.55 1.22 -1.93; O 1.48 1.51 2.77", "H's_wavenumbers_cm⁻¹": [3718, 798, 620], "formation_energy_eV": {"r²SCAN": -0.96, "HSE06": -0.79, "DD-PBE0": -0.47, "HISS": -0.46, "HSE06, relaxed": -0.77}, "of_which_the_images'_correction_in_r²SCAN_eV": 0.09, "to_add_for_a_free_energy_eV": {"for its H, against 0.05 bar of H₂": {"100 °C": 0.43}}}, {"charge": "0", "searched_without": "any start from the hydroxyl beside trapped electrons, which with one electron may be a form too, and the lowest", "starting_structures": "2, of which 1 gave electrons to the conduction band", "hydrogen_is": "H on metal", "hydrogen": [{"nearest_O_Å": 1.937, "its_metals": "Ga at 1.78 Å (4 O)", "Bader_charge_e": -0.12}], "from_the_chosen_site_Å": 3.49, "film's_change": {"furthest_move": "O by 0.34 Å", "bonds_broken": "1 In–O", "bonds_made": "1 Zn–O"}, "formation_energy_eV": {"r²SCAN": 2.15, "HSE06": 2.37, "DD-PBE0": 2.37, "HISS": 2.49, "HSE06, relaxed": 2.36}}, {"charge": "−1", "searched_as": "H⁻ on metal", "starting_structures": "45, of which 3 went to another place or bonding and 5 gave electrons to the conduction band", "hydrogen_is": "H on metal", "hydrogen": [{"nearest_O_Å": 2.441, "its_metals": "Ga at 1.59 Å (4 O)", "Bader_charge_e": -0.42}], "from_the_chosen_site_Å": 3.42, "film's_change": {"furthest_move": "O by 0.53 Å", "move_over_0.5_Å": "1 O", "bonds_broken": "1 In–O", "bonds_made": "1 In–O and 1 Zn–O"}, "atoms_within_3.5_Å_xyz": "H 0.00 0.00 0.00; Ga -0.57 0.39 1.43; Ga 0.16 -2.19 -1.01; Zn -2.00 0.18 -1.35; O -0.60 -0.95 -2.17; O -2.38 -0.18 0.56; O 1.35 0.98 1.85; O 1.08 -2.28 0.60; Zn 2.18 1.95 0.30; O -1.06 2.25 1.67; O 1.95 1.71 -1.57; O -1.63 2.14 -1.45; In 2.51 -0.92 1.69; O -0.84 -0.35 3.10; Zn 0.28 2.59 -1.99; Zn -2.61 -2.12 0.49", "H's_wavenumbers_cm⁻¹": [1769, 917, 544], "highest_filled_Kohn–Sham_level_with_over_8%_on_H,_where_near_or_over_the_valence_edge_eV": {"r²SCAN": -0.92, "HSE06": -1.82, "DD-PBE0": -2.56, "HISS": -2.65, "HSE06, relaxed": -1.87}, "formation_energy_eV": {"r²SCAN": 1.44, "HSE06": 1.3, "DD-PBE0": 0.97, "HISS": 0.91, "HSE06, relaxed": 1.28}, "of_which_the_images'_correction_in_r²SCAN_eV": 0.09, "to_add_for_a_free_energy_eV": {"for its H, against 0.05 bar of H₂": {"100 °C": 0.31, "250 °C": 0.43}}}, {"charge": "−1", "searched_as": "a hydroxyl beside two trapped electrons", "starting_structures": "101, of which 69 gave electrons to the conduction band, 3 went to another place or bonding and 1 trapped their charge elsewhere in the film", "hydrogen_is": "a hydroxyl", "hydrogen": [{"nearest_O_Å": 0.988, "next_O_Å": 1.82, "between_those_O_Å": 2.78, "nearest_O's_metals": "Zn at 2.03 Å (4 O), In at 2.29 Å (5 O)", "Bader_charge_e": 0.59}], "trapped_electrons": {"of_the_highest_filled_level": "In with 3 O has 19% (and gains 0.62 e), Zn with 3 O has 18% (and gains 0.42 e)", "closest_of_those_metals": "In–Zn at 2.59 Å, against 3.41 in the perfect film"}, "from_the_chosen_site_Å": 2.29, "film's_change": {"furthest_move": "O by 2.78 Å", "move_over_0.5_Å": "7 O and 4 Zn", "bonds_broken": "3 In–O and 6 Zn–O", "bonds_made": "2 In–O and 5 Zn–O"}, "atoms_within_3.5_Å_xyz": "H 0.00 0.00 0.00; O -0.21 0.66 -0.70; O 0.90 -1.09 1.14; In 1.29 2.26 -0.04; Zn -1.40 1.17 1.87; In -0.73 -1.60 -2.01; O -1.62 -2.13 -0.14; Zn -2.05 1.52 -0.87; O 2.60 0.78 -0.76; In 2.53 -1.28 -0.27; O 0.06 2.35 1.63; O -2.84 0.66 0.73; In -0.71 -2.49 1.71; O 1.26 -2.30 -1.77; Zn 1.28 -0.48 2.95", "H's_wavenumbers_cm⁻¹": [3255, 1000, 939], "trapped_electrons'_Kohn–Sham_level_eV": {"r²SCAN": -0.28, "HSE06": -0.88, "DD-PBE0": -1.58, "HISS": -1.4}, "formation_energy_eV": {"r²SCAN": 1.21, "HSE06": 1.02, "DD-PBE0": 0.7, "HISS": 0.88}, "of_which_the_images'_correction_in_r²SCAN_eV": 0.06, "relaxed_at_+1,_in_r²SCAN_at_the_lower_cutoff": {"over_the_form_given_at_+1_eV": 0.05, "film's_furthest_atom_from_its_first_place_Å": 1.36}}], "level_(+1/−1)_from_the_conduction_edge_eV": {"r²SCAN": 1.08, "HSE06": 0.91, "DD-PBE0": 0.59, "HISS": 0.67}, "that_level_with_each_form_at_−1_eV": {"searched as H⁻ on metal": {"r²SCAN": 1.2, "HSE06": 1.05, "DD-PBE0": 0.72, "HISS": 0.68, "HSE06, relaxed": 1.02}, "searched as a hydroxyl beside two trapped electrons": {"r²SCAN": 1.08, "HSE06": 0.91, "DD-PBE0": 0.59, "HISS": 0.67}}, "stable_charge_at_the_conduction_edge,_before_any_hop": {"r²SCAN": "+1", "HSE06": "+1", "DD-PBE0": "+1", "HISS": "+1"}, "those_methods_agree_on_it": true, "repeats": [{"method": "r²SCAN in VASP 6.6.1, with its usual PAW potentials (In_d, Ga_d, Zn, O and H), at 600 eV and at the same k-point and structures. Where a filled level lies within 0.5 eV of the conduction edge, the lower of a singlet and a triplet is taken. A charged cell's PBEsol start warns of BRMIX, as it begins from neutral atoms. The gases, the alignment, the gap and the edge are VASP's own, the last two from a run at Γ alone.", "cell's_gap_eV": 0.99, "formation_energy_by_charge,_with_the_first_form_at_−1_eV": {"+1": -0.91, "−1": 1.43}, "level_(+1/−1)_with_the_first_form_at_−1,_from_the_conduction_edge_eV": 1.17}], "notes": ["In the second form at −1, in r²SCAN, the highest filled level lies over the conduction edge or within 0.3 eV of it, so in a larger cell the band may take its electrons.", "In the second form at −1, relaxing in HSE06 led to another structure, with a move of 1.0 Å, so that has no value."], "note_on_the_runs": "A run of rough relaxations has up to four, with the time of all and the steps of the longest.", "run_times": ["rough r²SCAN relaxations of a search, in our DFT code, 31 runs (162 to 163 atoms): 39 to 477 s each on 8 vCPUs (AMD EPYC).", "relaxations with a learned potential, and not DFT, 2 runs (163 atoms): 9 to 13 s each on one shared H100.", "r²SCAN relaxation and single point, in our DFT code, 5 runs (162 to 163 atoms): 214 to 476 s each on 8 vCPUs (AMD EPYC, Intel Xeon).", "single points in HSE06, DD-PBE0, HISS, with the search for lower states, in our DFT code, 4 runs (162 to 163 atoms): 36 to 98 s each on one H200.", "HSE06 relaxation and single point, in our DFT code, 4 runs (162 to 163 atoms): 21 to 44 s each on one H200.", "r²SCAN force constants by finite differences, in our DFT code, 3 runs (163 atoms): 264 to 1,137 s each on 8 vCPUs (AMD EPYC, Intel Xeon).", "the molecule H₂ in each method, in our DFT code (2 atoms): 73 s on one H200.", "rough r²SCAN relaxations of a search, in our DFT code, 28 runs (162 to 163 atoms): 280 to 2,249 s each on 4 vCPUs (AMD EPYC, Intel Xeon).", "single points in HSE06, DD-PBE0, HISS, with the search for lower states, in our DFT code (163 atoms): 50 s on one H100.", "HSE06 relaxation and single point, in our DFT code (163 atoms): 44 s on one H100.", "r²SCAN relaxation and single point, in our DFT code (162 atoms): 11 s on one H100.", "single points in r²SCAN, HSE06, DD-PBE0, HISS, with the search for lower states, in our DFT code (162 atoms): 117 s on one H200.", "single points in HSE06, with the search for lower states, in our DFT code (162 atoms): 35 s on one H200."]}